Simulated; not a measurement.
{"formula": "SnNbMoO6", "space_group": "P4_2nm", "property": "magnetic ordering temperature, exchange couplings and magnons", "method": {"name": "r²SCAN+U (U = 2.7 eV on Mo) fit to collinear orders' energies, with a classical Monte Carlo", "program": "The DFT code and UppASD 6.0.2", "known_error": "On oxides and fluorides with a U it was mostly too low, and came within a quarter of the measured ordering temperature for 7 of 9 in our first test but only 1 of 11 in a second, where it gave 0.1 to 2 times the measured one, and it was far too high for a ferromagnetic iodide."}, "notes": ["These values belong to the calculated collinear order, which may well not be the real one, and another order would have others.", "The couplings are from the energies of collinear orders, with the relaxed crystal held. 12 runs were made, in cells of up to 36 atoms. The k-meshes have 24 to 75 points.", "The model leaves out anisotropy, which can hold a collinear order against a small gain.", "The Curie–Weiss temperature is much rougher than an ordering temperature, and can have the wrong sign where couplings compete.", "A coupling's neighbours are the number of such pairs that an atom of its first site has, on average.", "With the same couplings, quantum spins S would have mean-field and Curie–Weiss temperatures (S + 1)/S times as large as these classical ones.", "With a U the couplings and magnons may still be too strong. Classical spins order too low, which can hide that in the temperature.", "The values leave out spin–orbit coupling.", "The remaining notes are on the crystal's structure and ground state.", "The gap in r²SCAN+U may be too narrow, but a U on Mo or W can also open a gap in a crystal that is really a metal.", "r²SCAN+U can choose the wrong magnetic order, or give one to a crystal that really has none."], "caution": "Some of these results are doubtful; see the notes after them.", "structure": {"cell": {"a": 4.781, "c": 9.5}, "sites": [["Sn", "2a", 0, 0, 0], ["Nb", "2a", 0, 0, 0.3359], ["Mo", "2a", 0, 0, 0.6672], ["O", "4c", 0.1876, 0.1876, 0.1716], ["O", "4c", 0.196, 0.196, 0.4889], ["O", "4c", 0.202, 0.202, 0.8376]], "relaxed_in": "r²SCAN+U (U = 2.7 eV on Mo)", "starting_structure": "a calculated one from the Alexandria database"}, "values": {"neel_temperature_K": null, "mean_field_temperature_K": null, "curie_weiss_temperature_K": -51, "model_keeps_the_order": false, "magnon_bandwidth_meV": null, "mean_spins_with_what_they_induce_μB": {"Mo": 3.0}, "chief_couplings": [{"pair": "Mo–Mo", "distance_Å": 4.78, "neighbours": 4, "spins": "parallel", "J_meV": -0.87}, {"pair": "Mo–Mo", "distance_Å": 5.83, "neighbours": 4, "spins": "opposed", "J_meV": -1.03}, {"pair": "Mo–Mo", "distance_Å": 5.83, "neighbours": 4, "spins": "opposed", "J_meV": -0.96}, {"pair": "Mo–Mo", "distance_Å": 6.76, "neighbours": 2, "spins": "parallel", "J_meV": -0.9}]}, "ground_state": {"method": "r²SCAN+U", "program": "dft", "energy_above_hull_meV_per_atom": 16, "magnetic_order": "antiferromagnetic"}, "notes_on_the_results": {"notes": ["They are fitted to E = −Σ J e·e over pairs of unit vectors, so a positive J favours parallel spins. There are 4 couplings, out to 6.8 Å, which take in those of longer bonds. The fit has no separate term for one bond within that reach, at 6.76 Å, so its coupling is either missing or taken in by others. The fit misses the energies by 0.07 meV per spin, where those energies span 8.0 meV per spin.", "All of one atom's couplings add up to: Mo +2.71 meV. In such a sum each counts as positive where it favours this order. In the model, parallel spins lie 8.0 meV per spin above this order, with the structure held.", "Cooled in UppASD, the model ends in a spiral or canted state, 0.83 meV per spin below this order. That gain is 38.0% of the cooled state's energy. In that state the Mo–Mo pairs at 4.78 Å that are parallel in this order have a mean cosine of 0.00, and the Mo–Mo pairs at 5.83 Å that are opposed in this order have a mean cosine of −0.46.", "In a classical Monte Carlo (UppASD) the cooled state orders at 7.7 K, against 17 K in mean field. Since that state isn't the collinear order that was calculated, neither of its temperatures is given as a value."]}, "run_times": {"this_property": ["r²SCAN+U single point, 8 runs (spin-polarised): from 21 s (18 atoms, 75 k-points) to 45 s (36 atoms, 32 k-points) on 4 vCPUs (AMD EPYC), summing to 4.7 min.", "r²SCAN+U single point, 4 runs (36 atoms, spin-polarised): from 16 s (24 k-points) to 29 s (36 k-points) on 16 vCPUs (AMD EPYC), summing to 89 s.", "UppASD, classical Heisenberg Monte Carlo temperature scan with the model's ground state (2 spins and 14 couplings per cell, supercells of some thousands of spins): 38 s on 16 vCPUs (AMD EPYC).", "Together these used 53 vCPU-minutes."]}}